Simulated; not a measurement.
{"reaction": "[Cr(H₂O)₆]³⁺ + F⁻ ⇌ [CrF(H₂O)₅]²⁺ + H₂O", "what": "Binding of F⁻, to give Cr(III) with 1 × fluoride, at a net charge of +2", "ligand": {"name": "fluoride", "as_a_neutral_molecule": "HF", "SMILES_without_its_movable_protons,_and_with_its_donors_numbered": "[F-:1]"}, "about": "An equilibrium in water at 25 °C and infinite dilution, of the sort that decides what wet etches, cleans and polishes dissolve and keep in solution. A complex here has one central atom, and is given in its lowest form found, with whatever number of bound waters that has. Ions and ligands are crossed to fill series, so many of these species would really precipitate, polymerise or react further, or form too slowly to be seen, and none of that is considered.", "series": ["Binding of F⁻, to give M(III) with 1 × fluoride, at a net charge of +2", "Binding of L, with a charge of −1, to give Cr(III) with 1 × L, at a net charge of +2", "Binding of F⁻, to give Cr(III) with n × fluoride, at a net charge of +3 − n"], "method": {"solvent": "There are two models of the water, both inside a continuum. The fuller one gives each solute 12 explicit outer waters, beyond any that are bound to its centre. The other has no outer waters. The continuum has no hydrogen bonds, and hydrates small or highly charged ions too weakly, so without outer waters a reaction that neutralises charge is often too favourable by many powers of ten.", "structures": "The learned potential OrbMol-v2, with a cheap continuum and corrections from DFT, searched the number of bound waters, the donors, the protons' places, the shape and the conformation. The lowest forms were then relaxed in B3LYP-D4 by PySCF, in C-PCM water with SMD's radii, with def2-SVP on H to F, def2-TZVP on heavier atoms (less the main groups' f functions), and diffuse functions on N, chalcogens and halogens. They were ranked by their free energy in ωB97M-V, the main method, less 8 kJ/mol for each bound water, which is our estimate of its gain from outer waters. The lowest was given outer waters, as were any close second and any likely form with one or two more bound waters, which may last only among outer ones. The lowest of those was then taken, by that method and the potential's vibrations, or by DFT's own where those were in doubt. It's used in every method. The model with no outer waters uses the form from which that cluster was begun, which needn't be its own lowest. Except under its clusters, a species is described below as it is with no outer waters.", "outer_waters": "The learned potential searched about 250 arrangements of the outer waters on that form, and B3LYP-D4 relaxed the whole of the likeliest cluster in which the solute keeps its protons and ligands. Its vibrations are from one-sided differences of DFT's forces, less the potential's estimate of their anharmonic error. A solute X has the chemical potential of X(H₂O)₁₂, less that of (H₂O)₁₂ at a twelfth of the liquid's concentration. One minimum so stands for the liquid's many arrangements. Bound waters may come off as it relaxes, which leaves more than 12 outer ones, and those further ones are subtracted at water's own chemical potential. The solute's conformation isn't searched again among the waters, so it may keep an inner hydrogen bond that they would really open. A free ligand, or an ion with only water's ligands, usually has the mean of two or three independent searches. Any CCSD(T) value with outer waters is ωB97M-V's, plus what CCSD(T) changes in the reaction without them, in which each proton is for this counted as H₃O⁺ less H₂O. There is none if a species has another form among the waters.", "free_energies": "All methods share the terms for nuclear motion: a rigid rotor with B3LYP-D4's unscaled harmonic vibrations, from differences of its forces, with Grimme's free-rotor entropy for modes under about 100 cm⁻¹. Small imaginary wavenumbers, which waters' nearly free turns often give, count as real. The terms include the spin's multiplicity and the symmetry number, which for a complex and its clusters is that of its donors on the nearest ideal polyhedron, halved if it's chiral and its ligand isn't. A linear complex has the whole molecule's, if that is larger. Other forms, conformers and orbital degeneracy aren't counted. Solutes are at 1 mol/L, and water is the pure liquid.", "energies": "Final energies are single points by PySCF, in the def2-TZVPD basis with density fitting, in SMD's continuum of water at 25 °C, with SMD18's radii for Br and I and at least 2 Å for each metal. Elements past Kr have def2's scalar-relativistic core potentials, and there is no other relativity, no spin–orbit coupling and no counterpoise correction. The second continuum is C-PCM, with 1.2 times the van der Waals radii (1.32 Å for H, and at least 2.4 Å for metals) and no surface tensions. The values in a vacuum are on the same structures. There most ions with two or more negative charges don't bind their last electrons, which only the basis holds in. Open shells are unrestricted. Several fillings of the centre's open shell were tried where its levels lie close.", "water": "With outer waters, a water molecule's chemical potential is the step from (H₂O)₁₂ to (H₂O)₁₃, by the means of about 16 searches of each. Without them, it's that of one molecule in the continuum, at 55.34 mol/L.", "properties": "Charges, spins and Wiberg's bond orders are of ωB97M-V's orbitals in SMD, in intrinsic atomic orbitals that are built on the free atoms' Hartree–Fock orbitals. The frontier levels are that calculation's too, where the lowest empty one is often a diffuse state, and the dipole is about the centre of mass.", "tests": "Of 464 species that were searched again with twice the starts, 13 came out over 14 kJ/mol lower with outer waters, which is 2.5 powers of ten in a constant, and 13 as much higher. The largest fall was 25 kJ/mol. Of 925 searches of outer waters on ions that had several, 1 ended over 25 kJ/mol above their middle one, or the lower of two. Such a stray is left out, but wouldn't be noticed in a complex with a ligand, which nearly always has only one. In 189 reactions with no outer waters, ωB97M-V/def2-QZVPPD was 2.9 kJ/mol from the main method on average (4.2% of their free energies' mean size). In 189 reactions with no outer waters, ωB97M-V by Psi4 was 0.9 kJ/mol from the main method on average (1.3% of their free energies' mean size).", "runs": "The runs below include those on rival forms, whose warnings needn't apply to the forms that are used."}, "results": [{"model": "with 12 outer waters", "equation": "[Cr(H₂O)₆]³⁺ + F⁻ ⇌ [CrF(H₂O)₅]²⁺ + H₂O", "known_error": "Against 553 binding constants that were measured, or follow from measured constants, ωB97M-V's values with 12 outer waters were 2.5 powers of ten off on average (50% of their mean size), with a mean error of +1.8. The other methods' average misses were: PBE0-D3(BJ) 3.3, r²SCAN-D4 2.9, CCSD(T) 2.5 (on 131). Between like-charged cases that differ only in the ion or the ligand, the 2741 changes were off by 67% of their measured mean size, and 92% of the 1754 of a power of ten or more had the right sign. Within one oxidation state, the 2708 changes were off by 67% of their measured mean size, and 92% of the 1736 of a power of ten or more had the right sign. The check of ωB97M-V, whose marks were 2 powers of ten, 50% and 85%, was missed. For the 270 with a ligand that we class, like this one, as binding by one donor, the mean error was +0.3, with a standard deviation of 1.9. For the 51 with this case's charges, the mean error was +0.3, with a standard deviation of 2.1. For the 16 with this ion, the mean error was +0.8, with a standard deviation of 3.0. For the 44 with this ligand, the mean error was +0.1, with a standard deviation of 1.5.", "scatter": "Independent searches of one solute's outer waters scatter by about 6 kJ/mol, which here is a standard deviation of about 1.3 in the value.", "log₁₀ K of binding": {"ωB97M-V": 4.8, "PBE0-D3(BJ)": 4.2, "r²SCAN-D4": 4.4}, "agreement": "The 3 methods agree in sign, and span 0.6, or 12% of ωB97M-V's value. They share the structures and the model of the water, whose errors aren't in that spread."}, {"model": "with no outer waters", "equation": "[Cr(H₂O)₆]³⁺ + F⁻ ⇌ [CrF(H₂O)₅]²⁺ + H₂O", "known_error": "Against 553 binding constants that were measured, or follow from measured constants, ωB97M-V's values with no outer waters were 9.3 powers of ten off on average (185% of their mean size), with a mean error of +9.3. The other methods' average misses were: PBE0-D3(BJ) 10.0, r²SCAN-D4 10.1, LC-ωPBE-D3(BJ) 10.4, CCSD(T) 9.1 (on 188). Between like-charged cases that differ only in the ion or the ligand, the 2741 changes were off by 121% of their measured mean size, and 93% of the 1754 of a power of ten or more had the right sign. Within one oxidation state, the 2708 changes were off by 120% of their measured mean size, and 93% of the 1736 of a power of ten or more had the right sign. The check of ωB97M-V, whose marks were 2 powers of ten, 50% and 85%, was missed. For the 270 with a ligand that we class, like this one, as binding by one donor, the mean error was +6.9, with a standard deviation of 5.1. For the 51 with this case's charges, the mean error was +10.5, with a standard deviation of 5.4. For the 16 with this ion, the mean error was +14.1, with a standard deviation of 9.2. For the 44 with this ligand, the mean error was +14.4, with a standard deviation of 3.7.", "log₁₀ K of binding": {"ωB97M-V": 24.6, "PBE0-D3(BJ)": 24.6, "r²SCAN-D4": 26.2, "LC-ωPBE-D3(BJ)": 23.7}, "agreement": "The 4 methods agree in sign, and span 2.5, or 10% of ωB97M-V's value. They share the structures and the model of the water, whose errors aren't in that spread.", "in_another_continuum": {"ωB97M-V in C-PCM": 30.7}}], "free_energy's_parts_kJ_per_mol": {"ωB97M-V energy in a vacuum": -1441.3, "ωB97M-V SMD solvation": 1312.0, "B3LYP-D4 nuclear motion, with spin and symmetry": -11.3, "total with no outer waters": -140.5, "ωB97M-V change to the model with outer waters": 113.4, "total with 12 outer waters": -27.2}, "species": [{"species": "[Cr(H₂O)₆]³⁺", "spin": "quartet", "spins_tried": ["quartet"], "ωB97M-V_⟨S²⟩": 3.763, "coordination_number": 6, "shape": "octahedral", "bonds_to_the_centre": [{"donor": "H₂O", "B3LYP-D4_lengths_Å": [1.988, 1.991, 1.991, 1.993, 1.995, 1.996], "ωB97M-V_bond_orders": [0.37, 0.37, 0.37, 0.37, 0.36, 0.36]}], "ωB97M-V_charges_e": {"Cr": 1.64, "H₂O, on average": 0.23}, "ωB97M-V_spin_on_the_centre": 2.94, "most_positive_proton": {"on": "O", "ωB97M-V_charge_e": 0.457, "B3LYP-D4_bond_length_Å": 0.974}, "ωB97M-V_levels_eV": {"highest filled": -12.449, "lowest empty": -0.584}, "ωB97M-V_dipole_D": 4.31, "ωB97M-V_SMD_solvation_energy_kJ_per_mol": -1988.0, "B3LYP-D4_zero_point_energy_kJ_per_mol": 400.4, "symmetry_number": 24, "searched": {"relaxations by the learned potential": 264, "constitutions ranked by DFT": 5, "forms that DFT began to relax": 3}, "its_clusters_with_outer_waters": [{"hydrogen_bonds_given_to_the_outer_waters": 12, "hydrogen_bonds_taken_from_them": 3, "ωB97M-V_charge_on_them_e": 1.01, "B3LYP-D4_bonds_to_the_centre_Å": {"H₂O": [1.98, 1.987, 1.99, 2.017, 2.017, 2.024]}, "ωB97M-V_chemical_potential_less_that_with_no_outer_waters_kJ_per_mol": -96.3}, {"hydrogen_bonds_given_to_the_outer_waters": 12, "hydrogen_bonds_taken_from_them": 2, "ωB97M-V_charge_on_them_e": 1.02, "B3LYP-D4_bonds_to_the_centre_Å": {"H₂O": [1.986, 1.995, 1.997, 2.0, 2.007, 2.009]}, "ωB97M-V_chemical_potential_less_that_with_no_outer_waters_kJ_per_mol": -104.4}, {"hydrogen_bonds_given_to_the_outer_waters": 12, "hydrogen_bonds_taken_from_them": 2, "ωB97M-V_charge_on_them_e": 1.03, "B3LYP-D4_bonds_to_the_centre_Å": {"H₂O": [1.986, 1.988, 1.999, 2.001, 2.006, 2.012]}, "ωB97M-V_chemical_potential_less_that_with_no_outer_waters_kJ_per_mol": -103.5}]}, {"species": "F⁻", "spin": "singlet", "ωB97M-V_most_negative_donor's_charge_e": -1.0, "ωB97M-V_levels_eV": {"highest filled": -10.196, "lowest empty": 3.901}, "ωB97M-V_dipole_D": 0.0, "ωB97M-V_SMD_solvation_energy_kJ_per_mol": -358.7, "B3LYP-D4_zero_point_energy_kJ_per_mol": 0.0, "symmetry_number": 1, "its_clusters_with_outer_waters": [{"hydrogen_bonds_given_to_the_outer_waters": 0, "hydrogen_bonds_taken_from_them": 5, "ωB97M-V_charge_on_them_e": -0.36, "ωB97M-V_chemical_potential_less_that_with_no_outer_waters_kJ_per_mol": -73.5}, {"hydrogen_bonds_given_to_the_outer_waters": 0, "hydrogen_bonds_taken_from_them": 4, "ωB97M-V_charge_on_them_e": -0.35, "ωB97M-V_chemical_potential_less_that_with_no_outer_waters_kJ_per_mol": -68.4}, {"hydrogen_bonds_given_to_the_outer_waters": 0, "hydrogen_bonds_taken_from_them": 4, "ωB97M-V_charge_on_them_e": -0.33, "ωB97M-V_chemical_potential_less_that_with_no_outer_waters_kJ_per_mol": -70.5}]}, {"species": "[CrF(H₂O)₅]²⁺", "spin": "quartet", "spins_tried": ["quartet"], "ωB97M-V_⟨S²⟩": 3.763, "coordination_number": 6, "shape": "octahedral", "opposite_each_other": ["F and H₂O", "H₂O and H₂O", "H₂O and H₂O"], "bonds_to_the_centre": [{"donor": "F", "B3LYP-D4_lengths_Å": [1.823], "ωB97M-V_bond_orders": [0.59]}, {"donor": "H₂O", "B3LYP-D4_lengths_Å": [2.005, 2.006, 2.019, 2.02, 2.04], "ωB97M-V_bond_orders": [0.35, 0.35, 0.34, 0.34, 0.29]}], "ωB97M-V_charges_e": {"Cr": 1.63, "F": -0.63, "H₂O, on average": 0.2}, "ωB97M-V_spin_on_the_centre": 2.89, "most_positive_proton": {"on": "O", "ωB97M-V_charge_e": 0.452, "B3LYP-D4_bond_length_Å": 0.974}, "ωB97M-V_levels_eV": {"highest filled": -11.586, "lowest empty": -0.147}, "ωB97M-V_dipole_D": 9.66, "ωB97M-V_SMD_solvation_energy_kJ_per_mol": -1003.8, "B3LYP-D4_zero_point_energy_kJ_per_mol": 336.7, "symmetry_number": 4, "searched": {"relaxations by the learned potential": 264, "constitutions ranked by DFT": 7, "forms that DFT began to relax": 5}, "B3LYP-D4_harmonic_wavenumbers_cm⁻¹": "55i 72 135 142 146 154 157 168 178 182 198 208 212 232 376 382 413 425 439 452 462 481 488 514 586 704 706 712 733 740 1578 1582 1585 1586 1588 3710 3712 3713 3717 3725 3782 3787 3788 3788 3797", "B3LYP-D4_atoms_Å": "Cr 0.000 0.000 0.000; F -1.376 1.047 0.577; O 0.128 -0.866 1.805; O 1.395 1.359 0.532; O -0.084 0.835 -1.821; O 1.547 -1.184 -0.606; O -1.275 -1.458 -0.577; H 1.454 2.156 -0.025; H -0.218 -0.373 2.570; H -1.242 -2.293 -0.079; H 2.390 -0.756 -0.836; H 0.260 0.327 -2.577; H 0.990 -1.235 2.068; H 1.373 -1.853 -1.291; H -1.280 -1.696 -1.521; H -0.929 1.229 -2.100; H 1.366 1.671 1.455", "its_clusters_with_outer_waters": [{"hydrogen_bonds_given_to_the_outer_waters": 10, "hydrogen_bonds_taken_from_them": 3, "ωB97M-V_charge_on_them_e": 0.75, "B3LYP-D4_bonds_to_the_centre_Å": {"F": [1.871], "H₂O": [1.999, 2.001, 2.002, 2.019, 2.047]}, "ωB97M-V_chemical_potential_less_that_with_no_outer_waters_kJ_per_mol": -67.9}], "the_first_cluster's_B3LYP-D4_atoms_Å": "Cr 0.000 0.000 0.000; F -1.538 0.686 0.815; O 0.581 -0.744 1.762; O 1.046 1.701 0.298; O -0.690 0.706 -1.742; O 1.662 -0.751 -0.929; O -0.901 -1.757 -0.321; H 0.525 2.555 0.374; H 0.628 -0.125 2.541; H -0.414 -2.546 0.054; H 2.283 -0.036 -1.223; H -0.050 0.822 -2.497; H 1.418 -1.288 1.725; H 1.474 -1.274 -1.758; H -1.150 -1.989 -1.265; H -1.228 1.539 -1.676; H 1.716 1.696 1.040; O -0.396 3.912 0.463; H 0.039 4.745 0.225; H -1.060 3.737 -0.245; O 2.936 1.480 -1.771; H 3.859 1.758 -1.672; H 2.426 1.939 -1.073; O 1.113 0.913 -3.720; H 0.983 1.509 -4.473; H 1.886 1.254 -3.214; O 0.665 1.051 3.754; H 0.533 0.805 4.682; H -0.084 1.661 3.502; O 4.508 -0.545 2.507; H 3.983 0.287 2.427; H 5.337 -0.368 2.037; O -2.117 2.993 -1.490; H -2.211 3.506 -2.309; H -3.025 2.837 -1.183; O 2.752 -2.192 1.242; H 2.676 -1.793 0.352; H 3.475 -1.685 1.693; O 2.827 1.662 2.288; H 3.235 2.524 2.464; H 2.153 1.529 3.001; O -1.356 2.513 2.750; H -1.003 3.232 2.189; H -1.537 1.808 2.085; O -1.435 -2.471 -2.814; H -0.538 -2.260 -3.170; H -2.042 -1.874 -3.277; O 1.150 -1.780 -3.350; H 1.798 -2.316 -3.831; H 1.195 -0.871 -3.732; O 0.442 -3.814 0.746; H 0.636 -4.526 0.117; H 1.314 -3.453 1.000"}], "run_times": ["a search by a learned potential (OrbMol-v2, with a cheap continuum), with single points by B3LYP-D4 in C-PCM water in PySCF, 3 runs (3 to 19 atoms): 18 to 192 s each on 8 vCPUs (AMD EPYC).", "relaxation of the likeliest forms by B3LYP-D4 in C-PCM water, in PySCF, 2 runs (17 to 19 atoms): 336 to 407 s each on 8 vCPUs (AMD EPYC).", "a search by a learned potential (OrbMol-v2, with a cheap continuum), with single points and forces by B3LYP-D4 in C-PCM water in PySCF, 2 runs (17 to 19 atoms): 213 to 285 s each on 8 vCPUs (AMD EPYC).", "relaxation of the likeliest forms by B3LYP-D4 in C-PCM water, in PySCF (3 atoms): 17 s on 4 vCPUs (AMD EPYC).", "vibrations by B3LYP-D4 in C-PCM water, in PySCF (3 atoms): 5 s on 4 vCPUs (AMD EPYC).", "def2-TZVPD single points in PySCF, in four functionals in SMD water, and in ωB97M-V also in C-PCM and a vacuum, 9 runs (1 to 19 atoms): 8 to 579 s each on 4 vCPUs (AMD EPYC).", "vibrations by B3LYP-D4 in C-PCM water, in PySCF, 2 runs (17 to 19 atoms): 254 to 349 s each on 16 vCPUs (AMD EPYC, Intel Xeon).", "a search of outer waters by a learned potential (OrbMol-v2, with a cheap continuum), 7 runs (37 to 55 atoms): 409 to 1,135 s each on 32 vCPUs (AMD EPYC, Intel Xeon).", "relaxation with outer waters by B3LYP-D4 in C-PCM water, in PySCF, 7 runs (37 to 55 atoms): 219 to 1,339 s each on 16 vCPUs (AMD EPYC, Intel Xeon).", "vibrations with outer waters by B3LYP-D4 in C-PCM water, in PySCF, 15 runs (37 to 55 atoms): 590 to 2,544 s each on 32 vCPUs (AMD EPYC, Intel Xeon).", "def2-TZVPD single points in PySCF, in three functionals in SMD water, 4 runs (53 to 55 atoms): 1,394 to 2,023 s each on 16 vCPUs (AMD EPYC, Intel Xeon).", "single point by B3LYP-D4 in C-PCM water, in PySCF (1 atoms): 10 s on 4 vCPUs (AMD EPYC).", "def2-TZVPD single points in PySCF, in three functionals in SMD water, 3 runs (37 atoms): 510 to 528 s each on 8 vCPUs (AMD EPYC)."]}